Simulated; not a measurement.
{"formula": "Zn3Se2S", "space_group": "Cc", "property": "point defect", "of": {"defect": "F on Se's site", "site": ["Se", "4a", 0.3826, 0.2521, 0.6334]}, "method": {"name": "r²SCAN supercell at one k-point, searched from several starting structures in PBEsol, corrected for its size, and set against HSE06's band edges", "program": "VASP 6.6.1, with our DFT code for the band edges and the permittivity, and pydefect 0.10.1 for the correction"}, "notes": ["The remaining notes are on the crystal's structure and ground state.", "The gap in r²SCAN is typically 20 to 30% too narrow, by our tests."], "caution": "Some of these results are doubtful; see the notes after them.", "values": {"host_band_gap_eV": 2.67, "stable_charges": [1, -1], "transition_levels": [{"charges": "+1/-1", "above_valence_band_eV": 2.09, "below_conduction_band_eV": 0.58}], "formation_energy_with_fermi_level_at_valence_band_top_eV": {"+1": -0.23, "0": 2.25, "-1": 3.95}, "formation_energy_with_fermi_level_in_mid_gap_eV": 1.11, "growth_for_these_energies": {"favours_the_defect": "most", "chemical_potentials_from_elements_at_0_K_eV": {"F": -3.89, "Se": -1.7}, "in_equilibrium_with": ["the phases into which the crystal would decompose, in its place", "elemental Zn", "solid ZnSe from the Materials Project", "solid ZnF₂ from the Materials Project"]}, "capture_of_a_carrier": {"charge_before": -1, "captures": "hole", "zero_phonon_line_eV": 1.71, "relaxation_energy_eV": 0.68, "mean_phonon_energy_meV": 23, "huang_rhys_factor": 29.8, "classical_barrier_to_nonradiative_capture_eV": 0.39, "emission_peak_if_radiative_eV": 1.03, "emission_width_at_300_K_eV": 0.46}}, "structure": {"cell": {"a": 6.825, "b": 11.823, "c": 6.822, "beta": 109.44}, "sites": [["Zn", "4a", 0, 0.0775, 0], ["Zn", "4a", 0.0034, 0.2432, 0.513], ["Zn", "4a", 0.0186, 0.4165, 0.0135], ["Se", "4a", 0.3817, 0.084, 0.1335], ["Se", "4a", 0.3826, 0.2521, 0.6334], ["S", "4a", 0.3823, 0.4187, 0.1342]], "relaxed_in": "r²SCAN", "starting_structure": "a calculated one from the Alexandria database"}, "ground_state": {"method": "r²SCAN", "program": "our DFT code", "energy_above_hull_meV_per_atom": 5, "magnetic_order": "none"}, "notes_on_the_results": {"notes": ["Charges from +1 to −1 were calculated, in a supercell of 48 atoms whose images lie 10.4 Å apart. There, at one mean-value k-point, away from Γ, VASP relaxed 13 defect structures with PBEsol, and then, with r²SCAN, the best at each charge that the defect held. A relaxation stops, often at its first step in the second functional, once it is predicted to gain under 4 meV more in the first or 8 meV in the second, and that gain is counted. One that runs out of steps may have up to 50 meV left. The size correction (after Kumagai and Oba) uses a static permittivity of 9.2. Of two sites it is on the one that is lowest at a charge of +1, by 0.02 eV in PBEsol. Its other charges were started only there, and on another site its levels may differ.", "Aligned by the mean electrostatic potential, HSE06's valence-band top lies 0.36 eV below r²SCAN's, and its conduction-band bottom 0.21 eV above r²SCAN's, whose gap is 2.10 eV with the supercell's settings. Unless it is said below, a deep level stays put while those edges move, so its depth changes by that edge's shift.", "The level (+1/−1) takes more than one electron at once (negative U), and there the charge 0 lies 0.38 eV higher.", "At a charge of +1, it has 2 Zn at 2.03 Å, where Se had 4 Zn at 2.45 Å (of which 2 Zn are now 3.32 Å away), and lies 0.6 Å off the site. At a charge of −1, it has 2 Zn at 2.01 Å, where Se had 4 Zn at 2.45 Å (of which 2 Zn are now 2.68 to 2.97 Å away), and lies 1.1 Å off the site, and one Zn atom has moved 0.9 Å towards the defect's site.", "These energies put the crystal 5 meV per atom above its competing phases of other formulas, which is within the functional's error, so it is taken as level with them, which narrows the chemical potentials' range or fixes them.", "At a charge of −1 the defect can capture a hole from the valence-band top, which frees 1.71 eV. The atoms then move, by 5.5 amu^½ Å in mass-weighted distance, and give 0.68 eV to phonons, so the emission peaks at 1.03 eV. Of that relaxation, 0.10 eV is the correction for the cell's size, mostly for the ions' polarisation beyond it. The motion and its forces are only those within the cell. By the forces that set off that motion, the phonons' mean energy is 23 meV, and so the Huang–Rhys factor is 30. That makes the band 0.29 eV wide at half its height in the cold, and 0.46 eV at 300 K. The two states' parabolas cross 0.39 eV up, which is the classical barrier to capture without light. Any error in HSE06's gap passes into these energies. This capture is at the level (0/−1), 1.71 eV above the valence-band top and 0.96 eV below the conduction-band bottom. That isn't among the levels above, since the state at a charge of 0 misses being stable by 0.38 eV where it comes nearest. In that state, with one unpaired electron and 46% of the atoms' spin on two Zn, it has 2 Zn at 2.05 Å, where Se had 4 Zn at 2.45 Å (of which 2 Zn are now 2.70 to 2.74 Å away), and lies 0.7 Å off the site. Stiff modes rule the phonons' mean energy, so the Huang–Rhys factor is a lower bound. In our tests in GaN, this method's emission peaks were 0.15 to 0.9 eV too low.", "F₂ is taken as no richer than at 1000 K and 1 bar, and all else is at 0 K. With the Fermi level less than 0.23 eV above the valence-band top its energy is below zero, so it would form until it had pushed the Fermi level back.", "Only the nearest neighbours are listed, so longer bonds may be left out. HSE06 often makes so wide a gap too narrow, by a few tenths of an eV or, in the widest, by over 2 eV, so levels may lie further from one edge or both than is given, and one just inside the true gap may be missed. The edges' error also passes into the formation energies of charged states, and of those with a shallow or localised carrier."], "on_the_method": {"known_error": "Twenty donors' levels were 0.15 eV from measured ones on average, but the seven deeper than 0.1 eV were 0.4 off and the worst 1.4; formation energies were 0.5 eV off for Schottky and Frenkel pairs, nearly all in halides, and a like calculation of neutral oxygen vacancies was 0.8 eV off."}}, "run_times": {"this_property": ["Our DFT code, r²SCAN single point (12 atoms, 36 k-points): 8 s on 4 vCPUs (AMD EPYC 9R45).", "Our DFT code, HSE06 single point with band energies (12 atoms, 36 k-points, bands at 1 k-point): 87 s on 16 vCPUs (AMD EPYC).", "Our DFT code, r²SCAN single point with band energies (12 atoms, 80 k-points, bands at 4 k-points): 19 s on 4 vCPUs (Intel Xeon).", "Our DFT code, r²SCAN DFPT Γ-point phonons, permittivity and Born charges with their ground state (12 atoms, 4×4×4 k-mesh, 6×6×6 k-mesh for the density and further k-points of its own for the field's response): 2.6 min on 16 vCPUs (AMD EPYC).", "pydefect, finite-size charge corrections, 12 runs: 2 to 3 s each on 4 vCPUs (AMD EPYC), summing to 29 s.", "Its runs, timed or not, include those on the perfect crystal, and any on an element, but not those behind its hull of competing phases."]}}